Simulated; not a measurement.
{"formula": "Ga2Sn3Br8", "space_group": "C2/m", "property": "orbital make-up of the electronic states", "method": {"name": "r²SCAN+rVV10, with Löwdin's projections of the states", "program": "our DFT code", "known_error": "In our tests on 61 crystals, our DFT code and VASP agreed within 0.05 eV on a centre and 1 point on a share nine times in ten, but another choice of orbitals often changes a share by 10 to 60% of itself, and typically moves a centre by 0.1 eV, or by 0.3 for an early metal's d and 0.7 for a metal's p."}, "notes": ["Our DFT code projects the states on free atoms' orbitals, made orthogonal by Löwdin's method, and our own script averages over energy, so counts and shares are approximate.", "A shell's centre is the mean energy of the middle 80% of its filled states, over all its element's atoms, and its marks are the means around their 10% and 90% points. Its count includes its share of the bonds, so a formally empty shell has one too.", "Energies are from the valence-band top, and states are counted down to −17 eV. A shell may have gaps between its marks, so its centre is a mean and needn't be a level. Weight in a distant band can pull a mark far out, and the centre too.", "The shares of the highest filled and the lowest empty state are means over any states that are degenerate with them. Those within 0.3 eV can differ, since a flatter band nearby can outweigh that state.", "The rest of the states lies in shells that aren't named, such as most elements' outer s, or in no orbital, as between the atoms.", "These states are calculated without spin–orbit coupling, which would split Br 4p and Sn 5p.", "The remaining notes are on the crystal's structure and ground state.", "The gap of a halide in r²SCAN+rVV10 is typically 25 to 35% too narrow, by our tests."], "caution": "The crystal's structure or ground state is in some doubt; see the notes after the results.", "structure": {"cell": {"a": 13.912, "b": 7.972, "c": 7.957, "beta": 89.56}, "sites": [["Ga", "4i", 0.283, 0, 1.0025], ["Sn", "2a", 0, 0, 0], ["Sn", "4h", 0, 0.2418, 0.5], ["Br", "4i", 0.144, 0, 0.2752], ["Br", "4i", 0.3816, 0, 0.6175], ["Br", "8j", 0.1155, 0.252, 0.8095]], "relaxed_in": "r²SCAN+rVV10", "starting_structure": "a calculated one from the Alexandria database"}, "values": {"filled_shells": {"Ga 4s": {"electrons_per_atom": 1.9, "centre_eV": -3.49, "lower_mark_eV": -5.7, "upper_mark_eV": -0.6}, "Ga 4p": {"electrons_per_atom": 1.0, "centre_eV": null, "lower_mark_eV": null, "upper_mark_eV": -1.2}, "Sn 5s": {"electrons_per_atom": 1.9, "centre_eV": -5.56, "lower_mark_eV": -7.9, "upper_mark_eV": -0.8}, "Sn 5p": {"electrons_per_atom": 1.5, "centre_eV": null, "lower_mark_eV": null, "upper_mark_eV": -2.2}, "Br 4p": {"electrons_per_atom": 5.3, "centre_eV": -2.83, "lower_mark_eV": -4.9, "upper_mark_eV": -1.4}}, "shares_within_0.3_eV_of_the_valence_band_top_percent": {"Br 4p": 53, "Ga 4s": 26, "Sn 5s": 13, "Ga 4p": 4, "Sn 5p": 3, "the rest": 1}, "shares_within_0.3_eV_of_the_conduction_band_bottom_percent": {"Sn 5p": 50, "Ga 4p": 27, "Br 4p": 9, "Sn 5s": 2, "Ga 4s": 1, "the rest": 10}, "shares_of_the_highest_filled_state_percent": {"Br 4p": 51, "Ga 4s": 27, "Sn 5s": 12, "Ga 4p": 5, "Sn 5p": 4, "the rest": 1}, "shares_of_the_lowest_empty_state_percent": {"Sn 5p": 50, "Ga 4p": 35, "Br 4p": 3, "the rest": 12}}, "ground_state": {"method": "r²SCAN+rVV10", "program": "our DFT code", "energy_above_hull_meV_per_atom": 95, "magnetic_order": "none"}, "notes_on_the_results": {"notes": ["Part of Ga 4p lies far down, among the s bands, which pull its lower mark down to −15.1 eV, and can pull its centre too, which comes out at −4.88 eV, so neither is given as a value.", "Part of Sn 5p lies far down, among the s bands, which pull its lower mark down to −14.3 eV, and can pull its centre too, which comes out at −4.65 eV, so neither is given as a value.", "The remaining notes are on the crystal's structure and ground state.", "The crystal's relaxation moved far from the starting structure."]}, "run_times": {"this_property": ["Our DFT code, r²SCAN+rVV10 single point with density of states (13 atoms, 4×4×4 k-mesh, 448-point k-mesh for the density of states): 45 s on 16 vCPUs (Intel Xeon)."]}}